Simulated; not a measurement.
{"material": "amorphous Al₀.₇Si₀.₃O₁.₆₅ on monolayer WS₂", "family": "amorphous insulators on monolayer channels", "design": {"channel": "WS2", "host": "Al", "guest": "Si", "share": 0.3, "nitrogen": 0}, "what": "one cell of amorphous Al₀.₇Si₀.₃O₁.₆₅", "formula": "Al32O76Si14", "method": "Quenched from the melt with the learned potential PET-MAD, which also gave the vibrations, and relaxed with its cell in r²SCAN (our DFT code). The gap with vibrations is from one snapshot, so its difference from the gap at rest is noisy. A gap is at Γ. It passes over one filled level for every 20 anions, and up to as many empty ones that are spread over fewer than ten atoms. Our DFT code is version 0.2.0, and VASP is version 6.6.1, in our patched build r10. PET-MAD gives forces in two ways, as the gradient of its energy and by a quicker direct prediction, which needn't agree with it. This cell was quenched with the gradient, and the glasses in the method's own check against measurements with the direct forces. The optical permittivity is from r²SCAN in VASP.", "check_against_measurements": {"summary": "This method failed its check, against 20 barriers for holes by photoemission on MoS₂ and WS₂ of one or more layers. A change of insulator was 1.31 eV off (root mean square), where 0.5 was allowed and predicting no change gives 1.28. The values were 1.0 eV off, and the worst, one each of TiO₂ and ZnO, 2.5 eV. Three changes of channel on silica were 0.95 eV off, against 0.57. Six conduction edges by internal photoemission were from 0.4 eV too low to 1.4 eV too high. These figures are from before hydrogen was tethered to the anions in the melt. The channel's gap, which the barrier for electrons subtracts, is unchecked, as are the density, the permittivity and the bonds.", "properties": {}}, "caveats": ["By our own rule, a cell is partly crystallised if its cations' strongest Bragg peak is over half a perfect crystal's. Glassy ones have 0.15 to 0.4 of it, and some lie between.", "The hybrid's gaps of these glasses can miss those of real films by about 2 eV either way. Silica's is 9.9 eV against a measured 8.9 (Afanas'ev and Stesmans, 2000)."], "quench_ps": 14.4, "partly_crystallised": false, "density_g_cm3": 2.6, "optical_permittivity_zz": 2.389, "gap_ev": {"r2scan": 4.326, "hse06": 5.408, "dielectric_dependent_pbe0": 7.861, "dielectric_dependent_pbe0_with_vibrations": 7.407}, "cations": {"Al": {"anions_around": 4.281, "median_bond_angstrom": 1.787}, "Si": {"anions_around": 4.0, "median_bond_angstrom": 1.618}}, "largest_force_left_ev_angstrom": 0.03, "structure_from_learned_potential": {"lattice_angstrom": [[11.679, 0.0, 0.0], [0.0, 11.679, 0.0], [0.0, 0.0, 11.679]], "sites_fractional": [["Al", 0.4429, 0.8504, 0.419], ["Al", 0.5672, 0.572, 0.0056], ["O", 0.6228, 0.7825, 0.736], ["Al", 0.6525, 0.4295, 0.4754], ["O", 0.8652, 0.1516, 0.308], ["O", 0.4684, 0.1679, 0.9052], ["O", 0.7199, 0.7488, 0.3074], ["Si", 0.9851, 0.8511, 0.2401], ["Si", 0.9332, 0.8076, 0.7675], ["O", 0.7976, 0.3436, 0.8199], ["Al", 0.8583, 0.2571, 0.1969], ["O", 0.6301, 0.8404, 0.1222], ["Al", 0.674, 0.1219, 0.6257], ["O", 0.3312, 0.4628, 0.7419], ["O", 0.5421, 0.183, 0.5966], ["O", 0.6745, 0.9764, 0.6509], ["Al", 0.446, 0.5047, 0.4338], ["Si", 0.2704, 0.534, 0.6442], ["O", 0.8599, 0.8584, 0.1801], ["Si", 0.9353, 0.3476, 0.774], ["O", 0.9327, 0.2177, 0.0767], ["O", 0.8749, 0.1188, 0.884], ["O", 0.9299, 0.2597, 0.6601], ["O", 0.963, 0.4719, 0.7307], ["O", 0.4681, 0.5543, 0.897], ["Si", 0.6969, 0.7005, 0.8184], ["O", 0.2974, 0.1836, 0.0623], ["O", 0.3078, 0.7061, 0.1737], ["Al", 0.6813, 0.4274, 0.754], ["O", 0.6742, 0.2098, 0.9906], ["O", 0.4458, 0.9733, 0.7491], ["Al", 0.0391, 0.153, 0.614], ["Al", 0.7568, 0.2024, 0.8669], ["O", 0.72, 0.3087, 0.1795], ["O", 0.5279, 0.0593, 0.1159], ["Al", 0.7191, 0.862, 0.5575], ["O", 0.1988, 0.6393, 0.7007], ["O", 0.5354, 0.3689, 0.7783], ["Al", 0.5754, 0.0876, 0.9836], ["Al", 0.2025, 0.7872, 0.0965], ["O", 0.2592, 0.0049, 0.8896], ["O", 0.2574, 0.8489, 0.7464], ["O", 0.3487, 0.2182, 0.6991], ["Al", 0.4983, 0.2155, 0.4553], ["O", 0.0657, 0.0764, 0.7296], ["Al", 0.1098, 0.0048, 0.844], ["O", 0.6524, 0.1662, 0.7689], ["Si", 0.2189, 0.5294, 0.2997], ["O", 0.8097, 0.952, 0.4655], ["O", 0.5144, 0.6065, 0.139], ["O", 0.3661, 0.5342, 0.3029], ["O", 0.7684, 0.3691, 0.4068], ["O", 0.9675, 0.3681, 0.4753], ["Al", 0.7516, 0.0783, 0.3857], ["O", 0.1576, 0.2397, 0.5697], ["Al", 0.8751, 0.6821, 0.439], ["O", 0.6472, 0.4435, 0.008], ["O", 0.2541, 0.0408, 0.5899], ["O", 0.0721, 0.7717, 0.1752], ["Al", 0.4915, 0.2116, 0.7455], ["Al", 0.1163, 0.3677, 0.5019], ["Al", 0.9588, 0.9243, 0.5145], ["O", 0.15, 0.472, 0.6021], ["Al", 0.1569, 0.7434, 0.8156], ["O", 0.5991, 0.1413, 0.3675], ["Si", 0.635, 0.3232, 0.0743], ["Al", 0.2284, 0.0549, 0.0387], ["O", 0.4269, 0.8455, 0.9298], ["O", 0.8716, 0.5763, 0.3426], ["O", 0.0113, 0.2927, 0.8754], ["O", 0.9525, 0.371, 0.2386], ["O", 0.2316, 0.9324, 0.1105], ["O", 0.5883, 0.5634, 0.4487], ["O", 0.8195, 0.7663, 0.8351], ["O", 0.0324, 0.877, 0.8388], ["O", 0.104, 0.856, 0.5395], ["O", 0.0297, 0.9744, 0.2775], ["O", 0.9684, 0.7965, 0.3823], ["O", 0.1731, 0.6385, 0.3668], ["O", 0.5169, 0.3679, 0.4439], ["O", 0.1951, 0.7386, 0.9542], ["Al", 0.8927, 0.4373, 0.3564], ["O", 0.0144, 0.6936, 0.7598], ["Si", 0.289, 0.1719, 0.5834], ["Si", 0.4006, 0.2496, 0.0044], ["Si", 0.9773, 0.1797, 0.9552], ["O", 0.8952, 0.8655, 0.646], ["O", 0.36, 0.3574, 0.9293], ["Si", 0.4231, 0.4412, 0.84], ["Si", 0.3528, 0.9139, 0.8345], ["O", 0.328, 0.8166, 0.5033], ["O", 0.0855, 0.0915, 0.9703], ["O", 0.7717, 0.1676, 0.5235], ["O", 0.4991, 0.2957, 0.0941], ["O", 0.6938, 0.9792, 0.2752], ["O", 0.4802, 0.7205, 0.3339], ["O", 0.621, 0.9618, 0.9091], ["O", 0.1705, 0.4723, 0.1835], ["O", 0.9983, 0.6428, 0.5325], ["Al", 0.5866, 0.9254, 0.7619], ["Al", 0.0979, 0.7305, 0.4523], ["O", 0.6323, 0.7027, 0.9459], ["O", 0.5805, 0.8345, 0.4896], ["Si", 0.4205, 0.6542, 0.2252], ["O", 0.3547, 0.5474, 0.5391], ["Al", 0.566, 0.8391, 0.9914], ["O", 0.1057, 0.2093, 0.2894], ["Al", 0.6272, 0.7083, 0.416], ["Al", 0.1047, 0.3486, 0.2456], ["Al", 0.0443, 0.5791, 0.6631], ["Al", 0.548, 0.0351, 0.2599], ["O", 0.3517, 0.2052, 0.4656], ["O", 0.1806, 0.4123, 0.376], ["O", 0.7023, 0.5696, 0.7799], ["O", 0.7174, 0.3919, 0.61], ["O", 0.7556, 0.7162, 0.521], ["Al", 0.0127, 0.1066, 0.3363], ["Si", 0.7263, 0.8528, 0.2186], ["O", 0.004, 0.0728, 0.4905], ["Al", 0.2441, 0.8951, 0.5917], ["Al", 0.835, 0.3063, 0.5373], ["O", 0.443, 0.9658, 0.3316]]}, "structure_after_r2scan": {"lattice_angstrom": [[11.392, -0.038, -0.2], [-0.038, 11.868, 0.027], [-0.2, 0.027, 11.684]], "sites_fractional": [["Al", 0.438, 0.8568, 0.4144], ["Al", 0.5661, 0.5701, 0.0129], ["O", 0.6175, 0.7859, 0.7459], ["Al", 0.6778, 0.4518, 0.4562], ["O", 0.8679, 0.1415, 0.305], ["O", 0.4722, 0.1652, 0.9067], ["O", 0.7263, 0.7441, 0.315], ["Si", 0.9822, 0.8434, 0.2295], ["Si", 0.9287, 0.8036, 0.7813], ["O", 0.7991, 0.3505, 0.8158], ["Al", 0.8645, 0.2523, 0.2017], ["O", 0.6148, 0.8361, 0.1322], ["Al", 0.6768, 0.1187, 0.631], ["O", 0.333, 0.4558, 0.737], ["O", 0.552, 0.1955, 0.5974], ["O", 0.6737, 0.9762, 0.6557], ["Al", 0.4505, 0.5012, 0.4331], ["Si", 0.2735, 0.5308, 0.6401], ["O", 0.8503, 0.8574, 0.1715], ["Si", 0.9415, 0.3579, 0.777], ["O", 0.9442, 0.2234, 0.0817], ["O", 0.8792, 0.1338, 0.8818], ["O", 0.9415, 0.2661, 0.6685], ["O", 0.9665, 0.4818, 0.7358], ["O", 0.4639, 0.5462, 0.9026], ["Si", 0.6887, 0.6963, 0.8241], ["O", 0.299, 0.1793, 0.0587], ["O", 0.3048, 0.7087, 0.169], ["Al", 0.6822, 0.4326, 0.7423], ["O", 0.6793, 0.2167, 0.992], ["O", 0.4462, 0.9781, 0.7468], ["Al", 0.0416, 0.1596, 0.6118], ["Al", 0.7575, 0.2147, 0.8679], ["O", 0.7253, 0.3074, 0.1838], ["O", 0.5401, 0.0669, 0.1208], ["Al", 0.7264, 0.865, 0.5658], ["O", 0.2089, 0.6382, 0.6944], ["O", 0.5407, 0.3665, 0.7804], ["Al", 0.5841, 0.0881, 0.9874], ["Al", 0.2017, 0.7893, 0.0847], ["O", 0.2505, 0.0069, 0.875], ["O", 0.2544, 0.8511, 0.736], ["O", 0.353, 0.2108, 0.6988], ["Al", 0.5117, 0.2273, 0.4532], ["O", 0.0423, 0.0425, 0.6987], ["Al", 0.0916, 0.004, 0.8362], ["O", 0.6531, 0.1596, 0.7749], ["Si", 0.2166, 0.5278, 0.3009], ["O", 0.8211, 0.9537, 0.4782], ["O", 0.5141, 0.6054, 0.1447], ["O", 0.3658, 0.54, 0.3035], ["O", 0.7655, 0.3397, 0.4056], ["O", 0.9688, 0.364, 0.4806], ["Al", 0.7589, 0.0744, 0.3929], ["O", 0.1642, 0.2421, 0.5732], ["Al", 0.8557, 0.6818, 0.4266], ["O", 0.6519, 0.4472, 0.0178], ["O", 0.2546, 0.0425, 0.5799], ["O", 0.066, 0.7753, 0.1513], ["Al", 0.4983, 0.2123, 0.7472], ["Al", 0.1205, 0.3678, 0.5037], ["Al", 0.9642, 0.9491, 0.5587], ["O", 0.1461, 0.475, 0.6], ["Al", 0.1743, 0.7349, 0.8049], ["O", 0.6054, 0.1377, 0.3737], ["Si", 0.6388, 0.3256, 0.077], ["Al", 0.2302, 0.0536, 0.026], ["O", 0.4231, 0.8507, 0.9245], ["O", 0.8089, 0.5433, 0.3941], ["O", 0.0194, 0.3056, 0.8826], ["O", 0.952, 0.3748, 0.2456], ["O", 0.2327, 0.9319, 0.0955], ["O", 0.5854, 0.5729, 0.4512], ["O", 0.8214, 0.7447, 0.8449], ["O", 0.0103, 0.8849, 0.8598], ["O", 0.0909, 0.857, 0.5333], ["O", 0.0298, 0.9612, 0.28], ["O", 0.9637, 0.7627, 0.3493], ["O", 0.1666, 0.6339, 0.3651], ["O", 0.5324, 0.3753, 0.432], ["O", 0.2008, 0.7369, 0.9452], ["Al", 0.8842, 0.4232, 0.3639], ["O", 0.0242, 0.7053, 0.7522], ["Si", 0.2965, 0.1711, 0.5778], ["Si", 0.4025, 0.2455, 0.0013], ["Si", 0.9835, 0.1921, 0.958], ["O", 0.882, 0.8649, 0.6629], ["O", 0.3575, 0.3483, 0.9216], ["Si", 0.4251, 0.4347, 0.84], ["Si", 0.3494, 0.9197, 0.8266], ["O", 0.3191, 0.8199, 0.4936], ["O", 0.0881, 0.0995, 0.957], ["O", 0.7838, 0.1597, 0.5381], ["O", 0.5, 0.2979, 0.0931], ["O", 0.6929, 0.9703, 0.2876], ["O", 0.4793, 0.7302, 0.3313], ["O", 0.6248, 0.9601, 0.9174], ["O", 0.1688, 0.4676, 0.1846], ["O", 0.9906, 0.6428, 0.5241], ["Al", 0.5887, 0.9277, 0.7679], ["Al", 0.0877, 0.7306, 0.4435], ["O", 0.6271, 0.7008, 0.9518], ["O", 0.5789, 0.8429, 0.4905], ["Si", 0.4191, 0.6574, 0.2255], ["O", 0.3568, 0.54, 0.5358], ["Al", 0.5633, 0.8374, 0.9934], ["O", 0.104, 0.2051, 0.2852], ["Al", 0.6212, 0.7158, 0.4232], ["Al", 0.1068, 0.3443, 0.2474], ["Al", 0.0413, 0.5851, 0.6569], ["Al", 0.5486, 0.0365, 0.2647], ["O", 0.3602, 0.2119, 0.4646], ["O", 0.1848, 0.4098, 0.3782], ["O", 0.6856, 0.5704, 0.7784], ["O", 0.7281, 0.404, 0.6024], ["O", 0.7535, 0.7231, 0.5264], ["Al", 0.0191, 0.0949, 0.3336], ["Si", 0.7213, 0.8498, 0.2242], ["O", 0.0102, 0.0815, 0.4876], ["Al", 0.238, 0.8987, 0.5812], ["Al", 0.8335, 0.3019, 0.5424], ["O", 0.4356, 0.9707, 0.3275]]}, "run_times": ["r²SCAN and HSE06 on the channel in our DFT code, 2 runs (3 to 12 atoms): 22 to 28 s each on 16 vCPUs (AMD EPYC, Intel Xeon).", "melt and quench of the film with PET-MAD, 16 runs (147 atoms): 2,359 to 2,968 s each on 4 vCPUs (AMD EPYC).", "relaxation of the sheet on the film with PET-MAD and D3, 16 runs (183 atoms): 228 to 1,044 s each on 4 vCPUs (AMD EPYC, Intel Xeon).", "r²SCAN+rVV10 relaxation of the stack in our DFT code, 16 runs (183 atoms): 60 to 140 s each on 16 vCPUs (AMD EPYC, Intel Xeon).", "melt, quench and vibrations of the glass with PET-MAD, on its energy's gradient, 6 runs (122 atoms): 3,114 to 6,176 s each on 4 vCPUs (AMD EPYC, Intel Xeon).", "r²SCAN relaxation of the glass in our DFT code, 6 runs (122 atoms): 150 to 490 s each on 16 vCPUs (AMD EPYC, Intel Xeon).", "levels of the glass in our DFT code, once with HSE06 and twice with dielectric-dependent PBE0, 6 runs (122 atoms): 171 to 415 s each on 16 vCPUs (AMD EPYC, Intel Xeon)."]}